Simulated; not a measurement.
{"formula": "Sr2CaGaO", "space_group": "P4/mmm", "property": "optical response and colour of a metal", "method": {"name": "r²SCAN+rVV10", "program": "dft", "known_error": "In our tests on 21 metals, its reflectance near 633 nm missed the measured one by 4 percentage points in the median, but by 19 to 28 in copper, TiN and AuAl₂, and in an earlier test by 38 in VN."}, "notes": ["The spectrum is that of independent particles, without local fields or spin–orbit coupling. The free electrons' damping isn't calculated, but taken as 0.1 eV. The transitions between bands are smeared by 0.1 eV, and their lifetimes, which would smooth peaks and dips, are left out.", "A reflectance is a flat surface's at normal incidence, and the colour is that of its mirror reflection in daylight. They and ε are means over polarisations. The film is free-standing and has that mean ε, and the sunlight is AM1.5G. The sphere is far smaller than the wavelength, and a value for a range is a mean over photon energy. The dip is the lowest clear local minimum from 390 to 750 nm, and its place is only rough.", "These are the figures of the magnetic order that is given, and can change much with that order. The plasma energy and colour can be far off if the moments are false.", "The lowest plasmon is taken as the first energy at which ε₁ rises through zero with an ε₂ under 2, or under 5 if that zero is sharp. The strongest peak of energy loss can lie far higher. Over 8 eV ε₁ often grazes zero, so the plasmon can be many eV wide, and another zero could have counted. Its energy hasn't been tested against measurement."], "caution": "The crystal's structure or ground state is in some doubt; see the notes after the results.", "values": {"unscreened_plasma_energy_of_free_electrons_eV": 2.55, "least_unscreened_plasma_energy_over_polarisations_eV": 2.36, "polarisation_of_plasmon_and_onset": "along c", "lowest_plasmon_eV": 8.33, "interband_onset_eV": null, "reflectance_percent": {"450 nm": 35, "550 nm": 37, "633 nm": 36, "650 nm": 36}, "permittivity_at_633_nm": {"ε1": 4.5, "ε2": 9.8}, "dip_in_reflectance": {"wavelength_nm": 440, "reflectance_percent": 35}, "interband_ε2": {"0.5 eV": 8.0, "0.75 eV": 7.4, "1 eV": 7.4, "1.25 eV": 8.8, "1.5 eV": 10, "2 eV": 9.7, "3 eV": 8.8, "5 eV": 3.1}, "colour_CIELAB": {"L*": 67, "a*": -1, "b*": 1, "C*": 2}, "sunlight_absorbed_by_an_opaque_piece_percent": 61, "daylight_through_a_10_nm_film_percent": 41, "width_of_hyperbolic_range_eV": 0.0, "absorption_of_a_small_sphere_in_water_um2_per_um3": {"400 to 700 nm": 20, "700 to 1350 nm": 8.3}, "mean_interband_ε2_from_800_to_2500_nm": 8.3}, "structure": {"cell": {"a": 5.192, "c": 4.615}, "sites": [["Sr", "2e", 0, 0.5, 0.5], ["Ca", "1a", 0, 0, 0], ["Ga", "1c", 0.5, 0.5, 0], ["O", "1b", 0, 0, 0.5]], "relaxed_in": "r²SCAN+rVV10", "starting_structure": "a calculated one from the Alexandria database"}, "ground_state": {"method": "r²SCAN+rVV10", "program": "dft", "energy_above_hull_meV_per_atom": 70, "magnetic_order": "antiferromagnetic"}, "notes_on_the_results": {"notes": ["The free electrons' plasma energy is 2.55 eV (2.4 across c and 2.9 along c). The plasmon is given for light polarised along c, where the crystal conducts best. That polarisation's ε₁ first rises through zero at 1.62 eV, but with an ε₂ of 7.0 that is too damped to count as a plasmon. The lowest zero that is sharp, or has little loss, is the plasmon at 8.33 eV. By axis, the lowest plasmons are: 6.71 eV (a zero at 0.72 eV is too damped) across c and none under 8 eV (a zero at 1.62 eV is too damped) along c.", "Up to 8 eV, the mean ε₂ of the transitions between bands has local peaks of 10 at 2.2 eV and 3.7 at 5.6 eV. For light polarised along c, the ε₂ of the transitions between bands is already over 1 at 0.3 eV, the lowest energy that is looked at, so no onset is given. A clear window, in which it stays under 1 just above the plasmon, is looked for only where the plasmon lies under 5 eV.", "At 633 nm, depending on the polarisation, it reflects 39% across c and 30% along c, a contrast of 9 points.", "Between 0.5 and 5 eV, a small sphere of it in water absorbs with its most prominent peak at 4.56 eV, where its cross-section for each volume is 106 μm² per μm³ and ε is −2.6 + 3.5i for the polarisation that absorbs most. The sphere's plasmon needs ε₁ near −3.5 and a small ε₂.", "From 4.45 eV to 6.13 eV, ε₁ is negative for one polarisation and positive for another, and that is the widest of several such stretches. But to count as hyperbolic it has to be larger in size than ε₂ in both, and no such range is 0.05 eV wide. Within that stretch it comes nearest at 4.79 eV, where ε is −1.3 + 2.9i across c and 1.3 + 2.7i along c.", "The remaining notes are on the crystal's structure and ground state.", "Only some starts reach its moments, and DFT often gives such a metal moments that the real one lacks, so this one's may not be real."]}, "run_times": {"this_property": ["r²SCAN+rVV10 single point with independent-particle optics (10 atoms, 384 k-points, 192-point k-mesh for the optics, 150 bands, k·p interpolation between the k-points, spin-polarised): 45 s on 16 vCPUs (Intel Xeon)."]}}